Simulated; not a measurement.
{"formula": "Bi2S3", "space_group": "Pnma", "property": "point defect", "of": {"defect": "Mg on Bi's site", "site": ["Bi", "4c", 0.3393, 0.25, 0.9672]}, "method": {"name": "r²SCAN+rVV10 supercell at one k-point, searched from several starting structures in PBEsol, corrected for its size, and set against HSE06's band edges", "program": "VASP 6.6.1, with our DFT code for the band edges and the permittivity, and pydefect 0.10.1 for the correction", "known_error": "Twenty-four acceptors' levels were 0.26 eV from measured ones on average, and mostly too deep; formation energies were 0.5 eV off for Schottky and Frenkel pairs, nearly all in halides, and a like calculation of neutral oxygen vacancies was 0.8 eV off."}, "notes": ["The remaining notes are on the crystal's structure and ground state.", "Without spin–orbit coupling, the gap in r²SCAN+rVV10 of a compound of Pb, Bi or Po can be far wider than the real one, as it is in PbTe and Bi₂Te₃.", "With spin–orbit coupling a gap in r²SCAN+rVV10 is usually too narrow, so it needn't be nearer the real one than the gap without."], "caution": "Some of these results are doubtful; see the notes after them.", "structure": {"cell": {"a": 11.361, "b": 3.987, "c": 11.076}, "sites": [["Bi", "4c", 0.0133, 0.25, 0.1743], ["Bi", "4c", 0.3393, 0.25, 0.9672], ["S", "4c", 0.0491, 0.25, 0.6286], ["S", "4c", 0.2141, 0.25, 0.3067], ["S", "4c", 0.3784, 0.25, 0.5572]], "relaxed_in": "r²SCAN+rVV10", "starting_structure": "a measured one from the Crystallography Open Database"}, "values": {"host_band_gap_eV": 1.99, "stable_charges": [1, -1], "transition_levels": [{"charges": "+1/-1", "above_valence_band_eV": 0.64, "below_conduction_band_eV": 1.35}], "formation_energy_with_fermi_level_at_valence_band_top_eV": {"+1": 0.58, "-1": 1.86}, "formation_energy_with_fermi_level_in_mid_gap_eV": 0.87, "growth_for_these_energies": {"favours_the_defect": "most", "chemical_potentials_from_elements_at_0_K_eV": {"Mg": -3.39, "Bi": -1.11}, "in_equilibrium_with": ["solid MgS₂ (structure by analogy)", "solid Bi₂MgS₄ from OQMD"]}}, "ground_state": {"method": "r²SCAN+rVV10", "program": "our DFT code", "energy_above_hull_meV_per_atom": 0, "magnetic_order": "none"}, "notes_on_the_results": {"notes": ["Charges from +1 to −1 were calculated, in a supercell of 60 atoms whose images lie 11.1 Å apart. There, at one mean-value k-point, away from Γ, VASP relaxed nine defect structures with PBEsol, and then, with r²SCAN+rVV10, the best at each charge that the defect held. A relaxation stops, often at its first step in the second functional, once it is predicted to gain under 4 meV more in the first or 8 meV in the second, and that gain is counted. One that runs out of steps may have up to 50 meV left. The size correction (after Kumagai and Oba) uses a static permittivity of 19 to 95 by axis. Of two sites it is on the one that is lowest at a charge of −1, by 0.03 eV in PBEsol. Its other charges were started only there, and on another site its levels may differ.", "Aligned by the mean electrostatic potential, HSE06's valence-band top lies 0.29 eV below r²SCAN+rVV10's, and its conduction-band bottom 0.09 eV above r²SCAN+rVV10's, whose gap is 1.60 eV with the supercell's settings. These values leave out spin–orbit coupling, which narrows the ground state's gap by 0.47 eV. Unless it is said below, a deep level stays put while those edges move, so its depth changes by that edge's shift.", "The level (+1/−1) takes more than one electron at once (negative U), and there the charge 0 lies 0.63 eV higher by a hydrogen-like estimate.", "At a charge of −1, it has 5 S at 2.46 to 2.71 Å, where Bi had 5 S at 2.61 to 2.96 Å, and lies 0.4 Å off the site. At a charge of +1, it has 4 S at 2.47 to 2.53 Å, where Bi had 5 S at 2.61 to 2.96 Å, and lies 0.9 Å off the site, and one S atom has moved 1.4 Å towards the defect's site.", "With the Fermi level less than 0.12 eV below the conduction-band bottom its energy is below zero, so it would form until it had pushed the Fermi level back.", "Places off the site weren't searched at a charge of −1, and so small an ion may lie lower at one. This Mg has no valence electron left to give once the defect's charge is −1, so at +1 the further holes are on the host's atoms, some of which may have formed a new bond. Only the nearest neighbours are listed, so longer bonds may be left out.", "The remaining notes are on the crystal's structure and ground state.", "Only estimates put some other structures of this formula higher, so one may still be lower. They rest partly on a stored DFT result in ABINIT's r²SCAN, shifted by a fit to the scale of our DFT code's r²SCAN+rVV10, and partly on a structure that a learned potential relaxed, and DFT didn't."]}, "run_times": {"this_property": ["Our DFT code, r²SCAN single point, 2 runs (20 atoms): 8 s (20 k-points) and 15 s (90 k-points) on 4 vCPUs (AMD EPYC).", "Our DFT code, r²SCAN single point with band energies, 3 runs (20 atoms, 20 k-points): from 5 s (bands at 22 k-points) to 7 s (bands at 44 k-points) on 16 vCPUs (AMD EPYC), summing to 19 s.", "Our DFT code, r²SCAN single point with band energies, 3 runs (20 atoms): from 9 s (20 k-points, bands at 10 k-points) to 18 s (48 k-points, bands at 4 k-points) on 4 vCPUs (AMD EPYC), summing to 36 s.", "Our DFT code, HSE06 single point with band energies (20 atoms, 24 k-points, bands at 5 k-points): 73 s on 32 vCPUs (AMD EPYC).", "Our DFT code, r²SCAN DFPT Γ-point phonons, permittivity and Born charges with their ground state (20 atoms, 32 k-points, 108-point k-mesh for the density and further k-points of its own for the field's response): 1.8 min on 16 vCPUs (AMD EPYC).", "pydefect, finite-size charge corrections, 11 runs: 2 to 3 s each on 4 vCPUs, summing to 27 s.", "Its runs, timed or not, include those on the perfect crystal, and any on an element, but not those behind its hull of competing phases."]}}